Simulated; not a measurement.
{"formula": "K2Cu2SeS", "space_group": "Amm2", "property": "spin–orbit splittings at the band edges", "method": {"name": "r²SCAN with spin–orbit coupling", "program": "dft", "known_error": "In our tests on 11 semiconductors with no atom heavier than tellurium, r²SCAN's split-off energies were typically 5% under the measured ones (in Carrier and Wei, arXiv:cond-mat/0403409), while its gaps are usually too narrow, and its spin splittings have had only one test against measurement (Sakano et al., arXiv:1205.3005)."}, "notes": ["The bands, and so the gap, were made self-consistent with spin–orbit coupling, with no atom moved.", "Coordinates of k are in the reciprocal axes of the conventional cell.", "The remaining notes are on the crystal's structure and ground state.", "r²SCAN+rVV10 puts Cu's and Ag's filled d levels too high, so such a compound's gap is typically 0.6 to 1.1 eV too narrow, and can close."], "structure": {"cell": {"a": 4.888, "b": 4.723, "c": 14.391}, "sites": [["K", "2a", 0, 0, 0], ["K", "2b", 0.5, 0, 0.2987], ["Cu", "4c", 0.251, 0, 0.6424], ["Se", "2a", 0, 0, 0.7749], ["S", "2b", 0.5, 0, 0.5196]], "relaxed_in": "r²SCAN+rVV10", "starting_structure": "a guess, made by putting other elements into another crystal's structure, and relaxing or resizing it with learned potentials"}, "values": {"r²SCAN_gap_without_the_coupling_eV": 1.69, "r²SCAN_gap_with_the_coupling_eV": 1.68, "valence_top_at": "zone-boundary point k = (0, 0, 1)", "conduction_bottom_at": "Γ", "valence_spin_splitting_meV": 0, "valence_spin_splitting_coefficient_α_eV_Å": 0.06, "conduction_spin_splitting_meV": 0, "conduction_spin_splitting_coefficient_α_eV_Å": "under 0.05"}, "ground_state": {"method": "r²SCAN+rVV10", "program": "dft", "energy_above_hull_meV_per_atom": 27, "magnetic_order": "none"}, "notes_on_the_results": {"notes": ["Without the coupling, neither edge is a threefold level that lies clear of the other bands, so no split-off energy is given.", "Spins at the valence edge: the band's two branches lie within 1 meV of each other. Near the zone-boundary point k = (0, 0, 1) they part by 2αk, with a linear coefficient α of 0.06 eV Å along [1 0 0] and next to nothing across it. The spins keep mostly to one axis, along [0 1 0]. Their component along it makes up 100% of their squared length, with each direction of k weighted by its splitting squared. Rashba's pattern makes up 56% of the spins' squared length, with the same weights.", "Spins at the conduction edge: the band's two branches lie within 1 meV of each other. Near Γ they have no splitting that is linear in k, or one with a coefficient under 0.05 eV Å. The fit gives about 0.015, which is too small to be resolved here."]}, "run_times": {"this_property": ["r²SCAN single point, 2 runs (6 atoms): 9 s (75 k-points) and 19 s (216 k-points) on 4 vCPUs (Intel Xeon).", "r²SCAN single point with band energies, 2 runs (6 atoms, 75 k-points): 15 s (bands at 8 k-points) and 17 s (bands at 63 k-points) on 4 vCPUs (Intel Xeon).", "r²SCAN+SOC single point with band energies (6 atoms, 75 k-points, with a search for the band edges over many further k-points): 14 s on 16 vCPUs (AMD EPYC).", "Together these used 7.7 vCPU-minutes."]}}